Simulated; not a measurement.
{"formula": "MgTe", "space_group": "F-43m", "property": "a calculation that gave no result", "of": {"calculation": "a search for hops in a learned potential", "settings": {"ion": "Te", "by": "interstitial"}}, "method": {"name": "a search for hops in a learned potential, for the crystal as relaxed in r²SCAN+rVV10", "program": "UPET 0.3.1, and the DFT code"}, "notes": ["The remaining notes are on the crystal's structure and ground state.", "The gap in r²SCAN+rVV10 is typically 20 to 30% too narrow, by our tests.", "With spin–orbit coupling a gap in r²SCAN+rVV10 is usually too narrow, so it needn't be nearer the real one than the gap without."], "structure": {"cell": {"a": 6.441}, "sites": [["Mg", "4a", 0, 0, 0], ["Te", "4c", 0.25, 0.25, 0.25]], "relaxed_in": "r²SCAN+rVV10", "starting_structure": "a calculated one from the Open Quantum Materials Database"}, "ground_state": {"method": "r²SCAN+rVV10", "program": "dft", "energy_above_hull_meV_per_atom": 0, "magnetic_order": "none"}, "notes_on_the_results": {"notes": ["No barrier is given for interstitial Te, since the learned potential PET-MAD lets the extra Te bond to another, as a neutral atom would and an ion wouldn't, so it may have missed the ion's own hops. So DFT had no sound path to calculate. The search ran in the learned potential PET-MAD, in a supercell of 54 atoms that repeats every 13.7 Å, with the crystal's lattice held. The interstitial and its saddles were then relaxed again in a cell of 324 atoms (23.7 Å), whose energies are given. The potential has no notion of charge. The interstitial can rest in several forms. Form A is a pair of Te atoms 2.77 Å apart that share one Te site. Form B, which is 0.95 eV higher, is at (0.25, 0.25, 0.75), with 4 Mg at 2.82 Å and 2 Te at 3.03 Å. Energies are counted from the interstitial's lowest form. The interstitial's lowest hops are one from form A to form A, in which 3 atoms move together, by 1.78, 1.43 and 1.42 Å, with its saddle at 0.45 eV; one from form A to form A, in which 2 atoms move together, by 1.85 and 0.93 Å, at 0.49 eV. Of 9 candidate hops, 5 were followed to a saddle, and 3 of those proved to be several hops in a row. As the potential relaxes them, without DFT, the hops that it followed to a saddle cross the crystal along ⟨110⟩ at 0.45 eV. That figure doesn't count as a value. Every barrier, place, length and energy here, but the perfect crystal's, comes from structures that the learned potential relaxed and DFT didn't. In the supercell the potential has 0.46 eV for the saddle that limits its own easiest path, and on the same structures, with no atom moved, a second potential, PET-OMat, has 0.33 eV."]}, "run_times": {"this_calculation": ["The learned potential PET-MAD, relaxations and nudged elastic bands for an interstitial's hops, then single points of the smaller cell in PET-OMat (55 atoms, at least 5 paths, minima and saddles relaxed again with 325 atoms): 4.5 min on 16 vCPUs (Intel Xeon)."]}}